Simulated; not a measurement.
{"formula": "Sr8P5", "space_group": "C2/m", "property": "Bader charges", "method": {"name": "r²SCAN+rVV10, with Bader's analysis of the density", "program": "our DFT code", "known_error": "In our tests on over 100 crystals, our DFT code's and VASP's mean charges of an element differed by 0.01 e in the median, and by about 0.3 e at most, in perchlorates, where our DFT code's match a calculation with all the electrons."}, "notes": ["Sites are numbered by element in the order of the structure's list, and are given only where an element's atoms differ by 0.05 e or more.", "A Bader charge is not an oxidation state: in a salt it's usually smaller, and in an alloy it also counts how the atoms share the space.", "Our own script averages the atoms' charges, and gives any maximum of the density on a bond between two like atoms of a non-metal or metalloid to those atoms.", "Electrons between the atoms, as in an electride, count as an atom's unless the density has a maximum there."], "caution": "The crystal's structure or ground state is in some doubt; see the notes after the results.", "structure": {"cell": {"a": 14.077, "b": 8.984, "c": 10.202, "beta": 130.96}, "sites": [["Sr", "4i", 0.0062, 0, 0.7009], ["Sr", "4i", 0.4625, 0, 0.6605], ["Sr", "8j", 0.2225, 0.2168, 0.1632], ["P", "2a", 0, 0, 0], ["P", "4h", 0, 0.2577, 0.5], ["P", "4i", 0.2905, 0, 0.9971]], "relaxed_in": "r²SCAN+rVV10", "starting_structure": "a calculated one from the Alexandria database"}, "values": {"mean_charges_e": {"Sr": 1.35, "P": -2.15}, "charges_of_unlike_sites_e": {"Sr1": 1.39, "Sr2": 1.23, "Sr3": 1.38, "P1": -2.23, "P2": -2.2, "P3": -2.07}, "mean_basin_volumes_Å3": {"Sr": 27.2, "P": 53.9}}, "ground_state": {"method": "r²SCAN+rVV10", "program": "our DFT code", "energy_above_hull_meV_per_atom": 117, "magnetic_order": "ferromagnetic", "kind_of_order_is_decided_in_this_method": false}, "notes_on_the_results": {"notes": ["The remaining notes are on the crystal's structure and ground state.", "The magnetic order is undecided, since no order with opposed spins was tried. DFT often gives a metal weak moments that the real one lacks, so this one's may not be real."]}, "run_times": {"this_property": ["Our DFT code, r²SCAN+rVV10 single point with Bader charges (13 atoms, 192 k-points, spin-polarised): 67 s on 16 vCPUs (AMD EPYC)."]}}